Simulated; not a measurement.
{"formula": "C10H7FN2O2", "space_group": "P2_1", "property": "effective masses", "method": {"name": "r²SCAN+rVV10 without spin–orbit coupling or phonons, as the bare bands' conductivity masses, averaged over each edge's carriers at 300 K", "program": "The DFT code and BoltzTraP2 26.3.1"}, "notes": ["A carrier's mass is the harmonic mean over directions.", "The distance to the next band is the least at one k-point, among the states within 0.1 eV of the edge.", "A density-of-states mass gives the effective density of states at 300 K, and can lie under the conductivity mass where a band isn't parabolic.", "Values are capped at 50 mₑ. A heavier mass is only rough, and the interpolation's noise can make it far too light.", "Coordinates of k are in the reciprocal axes of the conventional cell.", "The remaining notes are on the crystal's structure and ground state.", "In a crystal of molecules, the gap in r²SCAN+rVV10 was typically 35 to 45% narrower than by G₀W₀ in our tests."], "structure": {"cell": {"a": 3.674, "b": 6.184, "c": 18.682, "beta": 92.5}, "sites": [["C", "2a", 0.0241, 0, 0.2231], ["C", "2a", 0.0625, 0.2646, 0.1288], ["C", "2a", 0.0969, 0.6213, 0.9202], ["C", "2a", 0.1281, 0.2072, 0.2011], ["C", "2a", 0.1404, 0.3564, 0.8251], ["C", "2a", 0.1958, 0.4196, 0.8957], ["C", "2a", 0.2882, 0.3668, 0.2491], ["C", "2a", 0.3007, 0.7418, 0.5773], ["C", "2a", 0.415, 0.042, 0.6448], ["C", "2a", 0.441, 0.3496, 0.3159], ["H", "2a", 0.0614, 0.9493, 0.2783], ["H", "2a", 0.1482, 0.665, 0.9758], ["H", "2a", 0.1419, 0.4241, 0.1109], ["H", "2a", 0.1374, 0.0544, 0.5419], ["H", "2a", 0.2311, 0.1989, 0.808], ["H", "2a", 0.2917, 0.5317, 0.2292], ["H", "2a", 0.4993, 0.0145, 0.3497], ["O", "2a", 0.1895, 0.6256, 0.5285], ["O", "2a", 0.4274, 0.2304, 0.6648], ["N", "2a", 0.2634, 0.9647, 0.5818], ["N", "2a", 0.4867, 0.6758, 0.6389], ["F", "2a", 0.3572, 0.2784, 0.9424]], "relaxed_in": "r²SCAN+rVV10", "starting_structure": "a measured one from the Crystallography Open Database"}, "values": {"electron_mass_mₑ": 5.8, "electron_masses_by_direction_mₑ": {"along a": 3.2, "along b": 5.2, "normal to the ab plane": "over 50"}, "electron_density_of_states_mass_mₑ": 4.9, "effective_density_of_conduction_states_at_300_K_per_cm3": 2.7e+20, "conduction_bottom_at": "Γ", "distance_to_the_next_conduction_band_eV": 0.0, "hole_mass_mₑ": 28, "hole_masses_by_direction_mₑ": {"along a": 18, "along b": 20, "normal to the ab plane": "over 50"}, "hole_density_of_states_mass_mₑ": 20, "effective_density_of_valence_states_at_300_K_per_cm3": 2.3e+21, "valence_top_at": "near k = (0.22, 0.4, 0)", "distance_to_the_next_valence_band_eV": 0.0}, "ground_state": {"method": "r²SCAN+rVV10", "program": "dft", "energy_above_hull_meV_per_atom": 236, "magnetic_order": "none"}, "notes_on_the_results": {"notes": ["Electrons, whose edge lies at Γ: 3.19 mₑ along a, 5.15 along b and 150 normal to the ab plane, with a harmonic mean of 5.83. Their density-of-states mass, with all bands and valleys, is 4.86 mₑ. At the edge's own wavevector, the next band lies 0.02 eV higher. Among the states within 0.1 eV of the edge, that vertical distance falls to zero.", "Holes, whose edge lies at a point near k = (0.22, 0.4, 0): 18.5 mₑ along a, 20.1 along b and 240 normal to the ab plane, with a harmonic mean of 27.8. Their density-of-states mass, with all bands and valleys, is 20.1 mₑ. At the edge's own wavevector, the next band lies 0.02 eV lower. Among the states within 0.1 eV of the edge, that vertical distance falls to zero.", "The remaining notes are on the crystal's structure and ground state.", "Its volume ends 6% smaller than in the measured structure from which it began. The calculation leaves out thermal and zero-point expansion."], "on_the_method": {"known_error": "We have no test on crystals of molecules or on bands as narrow as its electrons' and holes', whose masses depend strongly on the functional, and whose real carriers often hop as small polarons."}}, "run_times": {"this_property": ["r²SCAN+rVV10 single point with band energies, 5 runs (44 atoms, 20 k-points): from 6 s (bands at 1 k-point) to 57 s (bands at 320 k-points) on 16 vCPUs (AMD EPYC), summing to 2.3 min.", "BoltzTraP2, band interpolation and Boltzmann transport (44 atoms, 4 bands, 140 irreducible k-points): 3 s on 4 vCPUs (AMD EPYC).", "Together these used 38 vCPU-minutes."]}}